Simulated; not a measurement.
{"formula": "NbS2", "space_group": "R3m", "property": "one free layer's structure and bands, and the energy to peel it off the crystal", "method": {"name": "r²SCAN+rVV10, with HSE06 for the gap that is marked so", "program": "dft", "known_error": "Layers with moments or a Hubbard U are all but untested against measurement, and in our tests of r²SCAN+rVV10 on others its exfoliation energies lay within the wide scatter of measurements for three crystals and 35% under the one measurement for a fourth, the gaps of 11 monolayers were on average a fifth narrower than tunnelling spectra give on a substrate (which itself narrows them), and the ionisation energies of three dichalcogenides were within 0.15 eV of the usual values on a substrate, so that with the narrow gaps their affinities came out 0.4 to 0.6 eV too large, while wide-gap BN's ionisation energy was 1.5 eV too small. Those tests were all without HSE06."}, "notes": ["The gap is called direct or indirect in the zone of the layer's magnetic cell.", "X lies along the layer's a, and Y along its b.", "The layer's values leave out spin–orbit coupling.", "The free layer keeps the order of spins that it has within the crystal, and no other was tried.", "The crystal's spins or orbitals distort it. The bulk structure given here averages that out, but the layer keeps it, and its strain and contacts are counted from the distorted crystal.", "The shortest contact between the crystal's layers is S–S.", "The layer was relaxed with about 14 Å of vacuum between its images, keeping its symmetry, and wasn't tested for distortions or unstable vibrations. Its cell is converged to about 0.3% by its stress, with any steps made between relaxations in fixed cells.", "The space group and the ground state are the bulk crystal's, as are the sizes of the errors in the later notes, though their warnings about the method hold for the layer too.", "The remaining notes are on the crystal's structure and ground state.", "r²SCAN+rVV10 can choose the wrong magnetic order, or give one to a crystal that really has none."], "caution": "Some of these results are doubtful; see the notes after them.", "structure": {"free_layer": {"layer_group_in_its_standard_setting": "p-6m2", "cell": {"a": 3.337, "b": 11.582, "gamma": 90.0}, "columns": ["element", "x", "y", "height_Å", "moment_within_its_sphere_μB"], "atoms": [["Nb", 0.0, 0.1667, 0.0, 0.12], ["Nb", 0.0, 0.6667, 0.0, -0.12], ["Nb", 0.5, 0.4167, 0.0, 0.45], ["Nb", 0.5, 0.9167, 0.0, -0.45], ["S", 0.0, 0.3324, -1.56, 0.0], ["S", 0.0, 0.8324, -1.56, 0.0], ["S", 0.5, 0.0824, -1.56, 0.0], ["S", 0.5, 0.5824, -1.56, 0.0], ["S", 0.0, 0.3324, 1.56, 0.0], ["S", 0.0, 0.8324, 1.56, 0.0], ["S", 0.5, 0.0824, 1.56, 0.0], ["S", 0.5, 0.5824, 1.56, 0.0]], "relaxed_in": "r²SCAN+rVV10"}, "bulk_crystal": {"cell": {"a": 3.34, "c": 18.384}, "sites": [["Nb", "3a", 0, 0, 0], ["S", "3a", 0, 0, 0.2487], ["S", "3a", 0, 0, 0.4183]], "relaxed_in": "r²SCAN+rVV10", "starting_structure": "a calculated one from the Materials Project"}}, "values": {"exfoliation_energy_meV_per_Å2": 22.1, "exfoliation_energy_meV_per_atom": 71, "layer_band_gap_eV": 0.28, "layer_gap_is_direct": false, "layer_least_direct_gap_eV": 0.38, "layer_valence_top_at": "Γ", "layer_conduction_bottom_at": "a point 0.8 of the way from Γ to X", "layer_band_gap_hse06_eV": 0.69, "layer_ionisation_energy_eV": 6.33, "layer_electron_affinity_eV": 6.05, "layer_magnetic_order": "antiferromagnetic", "layer_thickness_between_outermost_nuclei_Å": 3.12, "layer_strain_when_freed_percent": 0.0, "layer_spacing_in_the_crystal_Å": 6.13, "shortest_contact_between_layers_Å": 3.57}, "ground_state": {"method": "r²SCAN+rVV10", "program": "dft", "energy_above_hull_meV_per_atom": 0, "magnetic_order": "antiferromagnetic"}, "notes_on_the_results": {"notes": ["Where the edges lie is less sure than the gap, since other valleys may come close.", "In HSE06, by the DFT code, at the same positions and without spin–orbit coupling, the layer's gap is 0.69 eV. The crystal's gap in HSE06 is 0.59 eV.", "The cell given is the layer's magnetic one, with 4 times the area of its chemical cell.", "The remaining notes are on the crystal's structure and ground state.", "In its magnetic order, a distortion shifts atoms by up to 0.01 Å, which is averaged out in the structure that is given.", "Calculated moments can open a gap as narrow as this crystal's in one that is really a metal, as r²SCAN's do in TaSe₂, though a real gap may also be wider."]}, "run_times": {"this_property": ["r²SCAN+rVV10 single point, 4 runs (12 atoms, spin-polarised): from 47 s (162 k-points) to 53 s (27 k-points, cell with vacuum) on 16 vCPUs (Intel Xeon), summing to 3.3 min.", "r²SCAN+rVV10 single point (12 atoms, 27 k-points, spin-polarised, cell with vacuum): 2.6 min on 4 vCPUs (Intel Xeon).", "r²SCAN+rVV10 relaxation in a fixed cell, 3 runs (12 atoms, 27 k-points, spin-polarised, cell with vacuum): from 83 s (5 steps) to 2.4 min (4 steps) on 16 vCPUs, summing to 5.5 min.", "r²SCAN+rVV10 single point with band energies, 2 runs (12 atoms, 27 k-points, spin-polarised, cell with vacuum): 78 s (bands at 63 k-points) and 79 s (bands at 37 k-points) on 16 vCPUs (Intel Xeon).", "HSE06 single point with band energies, 2 runs (12 atoms, 10 k-points, spin-polarised, cell with vacuum): 5.3 min (bands at 4 k-points) and 8.1 min (bands at 6 k-points) on 32 vCPUs (Intel Xeon).", "HSE06 single point with band energies, 2 runs (12 atoms, 36 k-points, spin-polarised): 1.9 min (bands at 5 k-points) and 1.9 min (bands at 4 k-points) on 16 vCPUs (AMD EPYC).", "PBEsol+U single point, 2 runs (12 atoms, spin-polarised): 6 s (15 k-points) and 10 s (6 k-points, cell with vacuum) on 4 vCPUs.", "HSE06 single point (12 atoms, 10 k-points, spin-polarised, cell with vacuum): 1.9 min on 32 vCPUs (Intel Xeon).", "HSE06 single point (12 atoms, 36 k-points, spin-polarised): 77 s on 16 vCPUs (AMD EPYC).", "Together these used 13 vCPU-hours."]}}